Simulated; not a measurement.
{"formula": "Mg2Ag5Au5", "space_group": "C2/m", "property": "electric field gradients and quadrupole couplings", "method": {"name": "r²SCAN", "program": "dft", "known_error": "These runs use's own PAW data, which differ from the ground state's."}, "notes": ["The gradients are for atoms at rest. Vzz is the tensor's principal value of largest size. A coupling is the size of eQVzz/h, for the isotope's tabulated quadrupole moment Q (Stone, IAEA, INDC(NDS)-0833, 2021). A site's number counts its element's sites in the structure's order.", "Spin–orbit coupling is left out, which can move the gradients at and beside Au. In our tests it moved some heavy elements' by next to nothing, and Bi's in Bi₂Se₃ by over half."], "caution": "Some of these results are doubtful; see the notes after them.", "values": {"sites": {"Mg": {"Vzz_1e21_V_per_m2": 0.19, "asymmetry": 0.79, "isotope": "25Mg", "quadrupole_coupling_size_MHz": 0.937, "highest_NQR_line_MHz": 0.257}, "Ag1": {"Vzz_1e21_V_per_m2": -5.02, "asymmetry": 0.51}, "Ag2": {"Vzz_1e21_V_per_m2": 2.92, "asymmetry": 0.68}, "Ag3": {"Vzz_1e21_V_per_m2": 2.99, "asymmetry": 0.77}, "Au1": {"Vzz_1e21_V_per_m2": 10.2, "asymmetry": 0.25, "Vzz_axis": "towards a neighbouring Mg", "isotope": "197Au", "quadrupole_coupling_size_MHz": 135, "highest_NQR_line_MHz": 68.1}, "Au2": {"Vzz_1e21_V_per_m2": 7.2, "asymmetry": 0.96, "Vzz_axis": "along b", "isotope": "197Au", "quadrupole_coupling_size_MHz": 95.2, "highest_NQR_line_MHz": 54.4}, "Au3": {"Vzz_1e21_V_per_m2": -4.74, "asymmetry": 0.83, "Vzz_axis": "along b", "isotope": "197Au", "quadrupole_coupling_size_MHz": 62.7, "highest_NQR_line_MHz": 34.8}}}, "structure": {"cell": {"a": 12.164, "b": 4.156, "c": 9.18, "beta": 116.12}, "sites": [["Mg", "4i", 0.4156, 0, 0.7536], ["Ag", "2a", 0, 0, 0], ["Ag", "4i", 0.0843, 0, 0.7499], ["Ag", "4i", 0.1644, 0, 0.4987], ["Au", "2d", 0, 0.5, 0.5], ["Au", "4i", 0.2443, 0, 0.252], ["Au", "4i", 0.3379, 0, 0.0055]], "relaxed_in": "r²SCAN", "starting_structure": "a calculated one from the Alexandria database"}, "ground_state": {"method": "r²SCAN", "program": "dft", "energy_above_hull_meV_per_atom": 40, "magnetic_order": "none"}, "notes_on_the_results": {"notes": ["At Au3, a coarser mesh of k-points changes the gradient by 13%.", "By Löwdin's projections in the DFT code, Au1's d orbitals hold 9.80 electrons, and dxy + dx²−y² − (dxz + dyz)/2 − dz² is 0.00, with z along the axis of Vzz; Au2's d orbitals hold 9.81 electrons, and dxy + dx²−y² − (dxz + dyz)/2 − dz² is −0.01, with z along the axis of Vzz; Au3's d orbitals hold 9.80 electrons, and dxy + dx²−y² − (dxz + dyz)/2 − dz² is 0.00, with z along the axis of Vzz. These counts move charge from anions to cations, so they compare only between sites with like neighbours, and to about 0.03 electron. A positive imbalance makes Vzz more positive, but uneven p orbitals, which aren't counted, often outweigh it.", "The gradient at Au1, Au2 and Au3 is less sure than the known error says. Those of linear gold(I) were 11 to 38% too small, and those of square-planar gold(III) up to 1.9 mm/s off, most of all where the measured one is near zero.", "At Mg, Ag1, Ag2 and Ag3, a coarser mesh of k-points may change the gradient by up to a quarter, or by 0.04 × 10²¹ V/m² where it is small.", "Where the asymmetry is near 1, Vzz's sign and axis say little."]}, "run_times": {"this_property": ["r²SCAN single point with electric field gradients (12 atoms, 972 k-points): 38 s on 16 vCPUs (Intel Xeon).", "r²SCAN single point with electric field gradients on a coarser k-mesh as a check (12 atoms, 480 k-points): 77 s on 4 vCPUs (Intel Xeon).", "r²SCAN single point (12 atoms, 480 k-points): 26 s on 16 vCPUs (AMD EPYC).", "Together these used 22 vCPU-minutes."]}}